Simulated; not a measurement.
{"fragment": "AlH(N(CH3)2)", "formula": "AlC2H7N", "face": "θ-CuAl₂(001)", "about": "Part of a network of reactions for the thermal atomic layer deposition of CuAl2 on itself. The slab was cut from the crystal at rev-vdW-DF2's lattice (a = 6.044, c = 4.870 Å), and is 7.1 Å thick, with its lowest 55% of atoms held and Al outermost. In rev-vdW-DF2 it had the lowest surface energy of 29 endings of 9 low-index faces that aren't polar, each in its smallest cell, at chemical potentials midway between those of the film's equilibria with its two neighbouring solids. In rev-vdW-DF2's tests of this slab with Cl, CO and an adatom, a finer k-mesh than the energies' moved an energy of adsorption by up to 0.07 eV (5.8%), a wider cell (where the site was the same) by 0.02 eV (1.8%), and more held layers by 0.10 eV (8.0%), where the percentages are of those energies' mean size. The film is taken to be this form of the crystal, though it may grow in another, or be amorphous.", "method": "Plane-wave PAW DFT. rev-vdW-DF2 made the structures and vibrations, from starts that learned potentials proposed, and r²SCAN+rVV10, optB88-vdW and RPBE are single points on those structures. optB88-vdW is close kin to rev-vdW-DF2, so their agreement shows little, and RPBE has no dispersion, so it binds large fragments too weakly. A star marks what is adsorbed. Each fragment is alone in its cell on a clean face, where a film that grows is crowded and rough. Energies are electronic, with no zero-point energy unless they say so. The slab is Al64Cu24, with its lowest 48 atoms held, in a cell of 1.46 nm² by 25 Å, with a dipole correction. Its k-mesh is 3×3 for structures and 3×3 for energies, which are extrapolated from a Gaussian smearing of 0.2 eV. Each energy had a search for lower electronic states. rev-vdW-DF2's also tested for a magnet, and the other methods have spin only where it found one. Free molecules and solids were relaxed in rev-vdW-DF2 too, in cells and meshes of their own, and each method has one cutoff for them and the slab. Atoms count as bonded within 1.22 times the sum of their covalent radii plus 0.1 Å, and hollows of different stacking aren't told apart. Wavenumbers are with the slab held still, so by the reduced mass the stretch of a bond to one of its atoms is too low, by up to about half where that atom is much the lighter.", "search": "The learned potential PET-MAD relaxed 112 starts, which were made by docking it at random sites. It then tried 64 changes to the lowest. Another learned potential relaxed 144 more starts. DFT relaxed 5 of the proposed structures.", "known_errors": ["Against 9 binding energies of H, O and small molecules on Ru, Rh and Ir, derived from measurements, the mean absolute error was 0.33 eV (29% of the mean size) in rev-vdW-DF2, 0.49 (43%) in r²SCAN+rVV10, 0.33 (29%) in optB88-vdW and 0.29 (25%) in RPBE. In rev-vdW-DF2, all of them were too strong. RPBE's error is mostly that of NH₃ and two alkanes, which it binds too weakly or not at all. In rev-vdW-DF2, 7 differences between them of over 0.2 eV (0.61 on average) were 25% off, and 100% had the right sign. So rev-vdW-DF2 missed our pass mark (0.2 eV and 25%, with differences under 50% off and 85% right in sign). Trends between faces are barely tested. No measured case had a halogen, a precursor or a large ligand, or was on Mo or a compound.", "In all 26 whole reactions that were checked against tabulated enthalpies (of metal halides, carbonyls and RuO₄), all four methods put the way from the gaseous precursor to the film too far uphill, by a mean 1.6 to 1.9 eV a molecule (47% to 57% of the mean size). Their spread doesn't show this error, and how it's shared among the steps is unknown.", "A random 75 early fragments were searched again, about three times as hard and from another seed. In rev-vdW-DF2 that found a state over 0.1 eV lower (3% of a mean formation energy) in 6 of them, by at most 0.8 eV. The larger ones among them had had about 50 to 65 starts on PET-MAD, where later ones have 112."], "first_starts_that_became_something_else_on_PET-MAD": {"Al(N(CH3)2)* + H*": 1}, "formation_energy_eV": {"reaction": "Al(solid) + 2 CH4(g) + NH3(g) → AlH(N(CH3)2)* + 2 H2(g)", "rev-vdW-DF2": 0.4, "r²SCAN+rVV10": 0.62, "optB88-vdW": 0.12, "RPBE": 1.54, "range": "1.42 eV, 212% of their mean size (0.50 eV without RPBE)", "signs": "agree"}, "in_rev-vdW-DF2": {"bonded": "Al to 3 Al; N to 1 Al", "bonds_to_the_slab_Å": {"Al1–Al(s)": [2.6, 2.6, 3.11], "N6–Al(s)": [1.99]}, "own_bonds_Å": {"Al1–N6": 1.98, "C2–N6": 1.48, "N6–C7": 1.48, "Al1–H11": 1.6}, "bader_charge_e": 0.11, "bader_charges_e": {"Al1": 1.73, "C2": 0.28, "N6": -1.5, "C7": 0.28}, "work_function_eV": {"clean": 4.06, "with_it": 4.01}, "largest_move_of_a_slab_atom_Å": 0.59, "poses_and_their_eV_above_it_on_the_structures_mesh": [["Al to 3 Al; N to 1 Al", 0.0], ["Al to 3 Al; N to 1 Al", 0.19], ["Al to 4 Al and 1 Cu; N to 1 Al; H to 1 Al", 0.2], ["Al to 4 Al and 1 Cu; N to 1 Al", 0.3], ["Al to 3 Al; N to 1 Al; H to 1 Al", 0.5]], "structure_Å": "Al1 0.00 0.00 2.16; C2 2.60 -0.90 2.96; H3 3.40 -1.66 2.97; H4 2.34 -0.65 4.00; H5 2.98 0.01 2.47; N6 1.40 -1.40 2.24; C7 0.90 -2.60 2.96; H8 -0.01 -2.98 2.47; H9 0.65 -2.34 4.00; H10 1.66 -3.40 2.97; H11 -0.39 0.40 3.67; Al(s) -1.54 -1.00 0.32; Al(s) 1.00 1.54 0.32; Al(s) 1.78 -1.78 0.32"}, "run_times": ["a search for a fragment's poses with the learned potential PET-MAD (99 atoms): 582 s on 16 vCPUs (AMD EPYC).", "relaxations with a learned potential, and not DFT (99 atoms): 9 s on one shared H100.", "rev-vdW-DF2 relaxation of a slab, 6 runs (88 to 99 atoms): 45 to 566 s each on 16 vCPUs (AMD EPYC, Intel Xeon).", "rev-vdW-DF2 single point on a slab, with a search for lower electronic states, 3 runs (88 to 99 atoms): 29 to 243 s each on 16 vCPUs (AMD EPYC).", "r²SCAN+rVV10 single point on a slab, with a search for lower electronic states, 2 runs (88 to 99 atoms): 112 to 123 s each on 16 vCPUs (AMD EPYC).", "optB88-vdW single point on a slab, with a search for lower electronic states, 2 runs (88 to 99 atoms): 32 to 36 s each on 16 vCPUs (AMD EPYC).", "RPBE single point on a slab, with a search for lower electronic states, 2 runs (88 to 99 atoms): 34 to 37 s each on 16 vCPUs (AMD EPYC).", "rev-vdW-DF2 force constants of an adsorbate by finite differences in the DFT code, 2 runs (99 atoms): 784 to 845 s each on 16 vCPUs (AMD EPYC)."]}